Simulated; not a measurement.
{"formula": "SrPdZn3", "space_group": "Cmcm", "property": "plasma frequency and Fermi velocity", "method": {"name": "r²SCAN", "program": "The DFT code and BoltzTraP2 26.3.1", "known_error": "In our tests on 28 metals, its plasma frequencies missed the measured ones by 13% in the median and were mostly too high, most of all in the magnets Fe and FeSn, at 1.7 and 2.6 times the measured."}, "notes": ["BoltzTraP2 interpolated the bands from 3245 irreducible k-points. The sums over the Fermi surface are at 300 K, without spin–orbit coupling. The plasma frequency is Drude's, unscreened. All electrons are taken to have one mean free path λ, which isn't calculated. Correlations that make electrons heavier are left out."], "structure": {"cell": {"a": 6.217, "b": 10.445, "c": 6.169}, "sites": [["Sr", "4c", 0, 0.2397, 0.25], ["Pd", "4c", 0, 0.6429, 0.25], ["Zn", "4c", 0, 0.8859, 0.25], ["Zn", "8e", 0.2757, 0, 0]], "relaxed_in": "r²SCAN", "starting_structure": "a calculated one from the Alexandria database"}, "values": {"plasma_frequency_eV": 5.03, "rms_fermi_velocity_1e5_m_per_s": 6.82, "resistivity_times_mean_free_path_1e-16_ohm_m2": 14.8, "lowest_plasma_frequency_eV": 4.31, "highest_plasma_frequency_eV": 5.59, "resistivity_times_mean_free_path_along_best_axis_1e-16_ohm_m2": 12.1, "resistivity_times_mean_free_path_along_worst_axis_1e-16_ohm_m2": 21.0}, "ground_state": {"method": "r²SCAN", "program": "dft", "energy_above_hull_meV_per_atom": 38, "magnetic_order": "none"}, "notes_on_the_results": {"notes": ["The plasma frequency is 5.59 eV along a, 5.11 along c and 4.31 along b, with a root mean square of 5.03. On their own k-mesh, these sums have 0.42 states per eV and atom at the Fermi level.", "The resistivity times λ is 12.1 × 10⁻¹⁶ Ω m² along a, 13.8 along c and 21.0 along b, with a harmonic mean of 14.8."]}, "run_times": {"this_property": ["r²SCAN single point with band energies, 10 runs (10 atoms, 240 k-points): from 7 s (bands at 80 k-points) to 43 s (bands at 1,622 k-points) on 16 vCPUs (AMD EPYC), summing to 3.9 min.", "BoltzTraP2, band interpolation and Boltzmann transport, 4 runs (10 atoms, 5 bands): from 10 s (80 irreducible k-points) to 22 s (1,205 irreducible k-points) on 4 vCPUs (Intel Xeon), summing to 54 s.", "BoltzTraP2, band interpolation and Boltzmann transport (10 atoms, 5 bands, 3,245 irreducible k-points): 31 s on 32 vCPUs (AMD EPYC).", "Together these used 82 vCPU-minutes."]}}